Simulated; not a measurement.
{"formula": "Cs3CaF7", "space_group": "Cm", "property": "refractive index and optical absorption", "method": {"name": "r²SCAN by independent particles, moved to HSE06's gap, without excitons, local fields, phonons or spin–orbit coupling", "program": "dft", "known_error": "We have no test on magnets, and in our tests on 54 other crystals with direct gaps over 1.2 eV, it missed the refractive index measured below the gap by 3% on average."}, "notes": ["The onsets share the error of HSE06's gap. We have no test on such magnets, and in our tests on 44 magnetic insulators of 3d metals HSE06 missed the measured gap by 0.7 eV on average.", "The remaining notes are on the crystal's structure and ground state.", "Where the moments lie on non-metals, the gap in r²SCAN can be far narrower than a hybrid functional's.", "r²SCAN can choose the wrong magnetic order, or give one to a crystal that really has none."], "caution": "Some of these results are doubtful; see the notes after them.", "values": {"refractive_index_at_long_wavelengths": 1.48, "electronic_permittivity": 2.2, "refractive_index_at_589_nm": 1.51, "refractive_index_at_589_nm_by_polarisation": {"at 24° from a": 1.42, "along b": 1.44, "at 62° from c": 1.66}, "birefringence_at_long_wavelengths": 0.185, "birefringence_at_589_nm": 0.233, "abbe_number": 15, "onset_of_direct_absorption_at_1_per_μm_eV": 2.91, "onset_above_band_gap_eV": 0.03, "onset_of_direct_absorption_at_10_per_μm_eV": 4.67, "direct_absorption_at_589_nm_per_μm": 0, "efficiency_of_an_ideal_solar_cell_0.5_μm_thick_by_direct_absorption_percent": 4.9}, "structure": {"cell": {"a": 9.47, "b": 10.126, "c": 6.974, "beta": 128.24}, "sites": [["Cs", "2a", 0, 0, 0], ["Cs", "4b", 0.0077, 0.2748, 0.5613], ["Ca", "2a", 0.5717, 0, 0.1361], ["F", "2a", 0.3953, 0, 0.244], ["F", "2a", 0.6525, 0, 0.9007], ["F", "2a", 0.8408, 0, 0.4932], ["F", "4b", 0.1099, 0.2709, 0.2124], ["F", "4b", 0.3911, 0.188, 0.8853]], "relaxed_in": "r²SCAN", "starting_structure": "a calculated one from the Alexandria database"}, "ground_state": {"method": "r²SCAN", "program": "dft", "energy_above_hull_meV_per_atom": 91, "magnetic_order": "antiferromagnetic", "kind_of_order_is_decided_in_this_method": false}, "notes_on_the_results": {"notes": ["Every transition is moved up by 1.75 eV, which makes the least direct gap 2.90 eV, as in HSE06. The band gap in HSE06 is 2.87 eV, and without phonons nothing is absorbed between the two.", "The transition across r²SCAN's least direct gap is forbidden or nearly so: its Kane energy 2|p|²/m is under 0.01 eV. The first transition at that point whose mean Kane energy is 1 eV or more lies 2.64 eV higher.", "Some polarisation reaches 1 per μm at 2.90 eV, and each has done so by 4.65 eV. But they don't all reach it at once until 5.63 eV.", "Up to 10 eV, the mean ε₂, smoothed by 0.1 eV, has peaks of 0.38 at 3.1 eV, 0.35 at 4.7 eV and 3.8 at 5.5 eV.", "Sunlight (AM1.5G) offers 2.6 mA/cm² above the band gap of 2.87 eV, of which a film 500 nm thick on a mirror, with no reflection at its front, absorbs 2.1. With only the radiative loss of a perfect absorber with that gap, a film's efficiency would be 4.9%. That is as uncertain as the absorption near the edge.", "The shift exceeds the gap that it corrects, so the strength of the absorption near the edge is uncertain. Where that absorption is strong, the index is uncertain too, even at long wavelengths. In a magnet one shift for all transitions is crude, and those within an ion's own shell, which colour many such crystals, are missing.", "The remaining notes are on the crystal's structure and ground state.", "The magnetic order is undecided, since the lowest states are too close to rank with confidence.", "The gap depends on the order: in r²SCAN and on the same k-points, another state, with a net moment of 2.0 μB per formula unit, has a gap that is 0.17 eV narrower."]}, "run_times": {"this_property": ["HSE06 single point with band energies (22 atoms, 16 k-points, bands at 6 k-points, spin-polarised): 2.0 min on 16 vCPUs (Intel Xeon).", "r²SCAN single point with independent-particle optics (22 atoms, 80 k-points, 20-point k-mesh for the optics, 193 bands, k·p interpolation between the k-points, spin-polarised): 2.4 min on 16 vCPUs (Intel Xeon).", "r²SCAN single point with independent-particle optics (22 atoms, 80 k-points, 1 k-point for the optics, 43 empty bands, spin-polarised): 98 s on 16 vCPUs (Intel Xeon).", "Together these used 97 vCPU-minutes."]}}